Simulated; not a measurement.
{"formula": "RbCu2VS4", "space_group": "Ama2", "property": "the band gap in LAK, TASK, mTASK or HLE17, semilocal stand-ins for a hybrid", "method": {"name": "a meta-GGA made for gaps, starting from the crystal as relaxed in r²SCAN", "program": "VASP 6.6.1", "settings": {"functional": "mTASK"}, "run_in": "mTASK", "in_general": "Each meta-GGA is self-consistent on the ground state's structure and magnetic order, without spin–orbit coupling. Against measured gaps, our mean signed errors for s–p semiconductors and for insulators over 4.5 eV were: TASK +0.1 and −0.5 eV, mTASK +0.4 and +0.5, LAK −0.2 and −2.4, HLE17 −0.3 and −1.7, and r²SCAN −0.6 and −2.5. All were low for oxides with empty d shells, and TASK averaged −0.7 in oxides and fluorides. VASP gives the levels, and our own scripts find the band edges. Any check in GPAW calls Libxc through a wrapper of our own for LAK and HLE17, and makes some of its PAW files afresh."}, "values": {"band_gap_in_mTASK_in_eV": 1.56, "excess_of_the_least_direct_gap_over_the_band_gap_in_mTASK_in_eV": 0.11}, "structure": {"cell": {"a": 7.404, "b": 18.397, "c": 5.391}, "sites": [["Rb", "4b", 0.25, 0.1826, 0], ["Cu", "4a", 0, 0, 0.2629], ["Cu", "4b", 0.25, 0.396, 0.2464], ["V", "4b", 0.25, 0.3934, 0.7468], ["S", "4b", 0.25, 0.2991, 0.5096], ["S", "4b", 0.25, 0.4927, 0.5137], ["S", "8c", 0.0095, 0.3942, 0.9814]], "relaxed_in": "r²SCAN", "starting_structure": "a measured one from the Crystallography Open Database"}, "notes_on_the_results": {"notes": ["Band gap in mTASK, by VASP, on the structure that r²SCAN gave: 1.56 eV, indirect, from the zone-boundary point k = (0, 0.5, 0.5) to Γ. The least direct gap is 1.67 eV, at the zone-boundary point k = (0, 0.5, 0.5). Here k is in the reciprocal axes of the conventional cell.", "Band gap in r²SCAN itself, by our DFT code in the ground state: 1.28 eV, indirect, from the zone-boundary point k = (0, 0.5, 0.5) to Γ."]}, "run_times": {"this_calculation": ["VASP, mTASK ground state and band-edge search (16 atoms, 36 k-points): 15 min on 16 vCPUs (AMD EPYC)."]}}